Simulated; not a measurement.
{"formula": "TaVO4", "space_group": "C2/m", "property": "band gap and magnetic moments under pressure", "method": {"name": "r²SCAN+U (U = 1 eV on V), from cells of slightly less and more volume with the shape and atoms relaxed, at 0 K", "program": "dft", "known_error": "In our tests of r²SCAN on nine mostly stiff crystals without moments, the gap's dE/d ln V was on average 1.0 eV from the measured one and its dE/dP 7 meV per GPa, though a soft crystal's error per GPa can be many times that, and those tests say nothing of a magnet's slopes."}, "notes": ["The slopes leave out spin–orbit coupling, which can change them.", "The remaining notes are on the crystal's structure and ground state.", "In our tests on oxides, the gap in r²SCAN with a U missed measured ones by 0.5 eV on average, and was about as often too wide as too narrow.", "r²SCAN+U can choose the wrong magnetic order, or give one to a crystal that really has none."], "caution": "The crystal's structure or ground state is in some doubt; see the notes after the results.", "structure": {"cell": {"a": 12.602, "b": 3.835, "c": 6.67, "beta": 107.69}, "sites": [["Ta", "4i", 0.1034, 0, 0.224], ["V", "4i", 0.1994, 0, 0.8089], ["O", "4i", 0.0541, 0, 0.8663], ["O", "4i", 0.1397, 0, 0.5094], ["O", "4i", 0.255, 0, 0.1427], ["O", "4i", 0.3657, 0, 0.7973]], "relaxed_in": "r²SCAN+U (U = 1 eV on V)", "starting_structure": "a calculated one from the Alexandria database"}, "values": {"gap_slope_with_pressure_meV_per_GPa": -10.9, "gap_slope_with_log_volume_eV": 2.04, "least_direct_gap_slope_with_log_volume_eV": 1.89, "log_moment_slope_with_log_volume": 0.19, "hydrostatic_bulk_modulus_GPa": 188}, "ground_state": {"method": "r²SCAN+U", "program": "dft", "energy_above_hull_meV_per_atom": 19, "band_gap_eV": 1.62, "band_gap_with_spin_orbit_eV": 1.62, "magnetic_order": "antiferromagnetic", "kind_of_order_is_decided_in_this_method": false}, "notes_on_the_results": {"notes": ["With 2% less and more volume (steps of 0.02 in ln V), and the shape and atoms relaxed, in the same magnetic order, the pressure changes by +3.91 and −3.60 GPa, which is a bulk modulus of 188 GPa. Each 1% of volume changes a by 0.40%, b by 0.26% and c by 0.36%, and the angles too.", "The r²SCAN+U gap changes by −42 meV when squeezed and by +40 meV when stretched, so dE/d ln V is 2.04 eV and dE/dP is −10.9 meV per GPa.", "The least direct gap changes by −39 meV when squeezed and by +37 meV when stretched, so its dE/d ln V is 1.89 eV and its dE/dP is −10.1 meV per GPa.", "The integral of the spin density's size, which is 0.34 μB per atom, changes by −0.39% when squeezed and by +0.38% when stretched, so d ln m/d ln V is 0.19.", "The remaining notes are on the crystal's structure and ground state.", "The crystal lies 19 meV per atom above another structure of this formula, one from the Materials Project in space group I4_1md."]}, "run_times": {"this_property": ["r²SCAN+U relaxation in a fixed cell, 9 runs (24 atoms, 144 k-points, spin-polarised): from 27 s (1 step) to 94 s (6 steps) on 16 vCPUs (AMD EPYC), summing to 9.9 min.", "r²SCAN+U single point with band energies, 3 runs (24 atoms, 144 k-points, spin-polarised): from 36 s (bands at 85 k-points) to 49 s (bands at 97 k-points) on 16 vCPUs (AMD EPYC), summing to 2.0 min.", "Together these used 3.2 vCPU-hours."]}}